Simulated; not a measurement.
{"formula": "Sc4GeSe3", "space_group": "I4/mmm", "property": "electron–phonon coupling and superconductivity", "method": {"name": "Harmonic phonons and their coupling to the electrons by linear response in r²SCAN, without spin–orbit coupling, and then the isotropic Eliashberg equations, with an assumed μ* of 0.13, the conventional value (arXiv:cond-mat/9604124), which we take at the phonons' root mean square energy", "program": "dft", "known_error": "In our tests on 39 superconductors it gave 0.3 to 5.5 times the measured transition temperature, and typically 1.3 times, on 20 its λ was typically 1.5 times the value inferred from experiment, and a few metals that hardly superconduct, or don't, got transitions of up to 12 K."}, "notes": ["The mesh of phonons stands for a supercell 15 Å wide. The electrons' smearing of 0.4 eV, with which the phonons were calculated, can hide a weak charge-density wave. For the sums over the Fermi surface, the phonons and their coupling were interpolated onto a much denser mesh.", "A transition temperature of zero means that none was found down to 0.1 K."], "structure": {"cell": {"a": 5.463, "c": 11.009}, "sites": [["Sc", "4c", 0, 0.5, 0], ["Sc", "4e", 0, 0, 0.2401], ["Ge", "2a", 0, 0, 0], ["Se", "2b", 0, 0, 0.5], ["Se", "4d", 0, 0.5, 0.25]], "relaxed_in": "r²SCAN", "starting_structure": "a calculated one from the Alexandria database"}, "values": {"electron_phonon_coupling_lambda": 0.3, "lambda_by_the_element_that_moves": {"Sc": 0.16, "Ge": 0.03, "Se": 0.11}, "three_lowest_branches_share_of_lambda_percent": 12, "most_strongly_coupled_share_of_the_zone_that_gives_half_of_lambda_percent": 43, "superconducting_temperature_K": 0.0, "superconducting_temperature_at_other_mu_star_K": {"0.10": 0.11, "0.16": 0}, "superconducting_temperature_anisotropic_K": 0.0, "sommerfeld_coefficient_with_phonon_enhancement_mJ_per_K2_per_mol_of_formula_units": 10, "states_of_both_spins_at_fermi_level_per_eV_per_atom": 0.41, "plasma_energy_eV": 4.2, "root_mean_square_fermi_speed_1e6_m_per_s": 0.58, "coupling_weighted_logarithmic_mean_phonon_energy_meV": 20, "coupling_weighted_root_mean_square_phonon_energy_meV": 22, "lambda_times_mean_square_phonon_energy_meV2": 150, "phonon_energy_below_which_half_of_lambda_lies_meV": 22, "highest_phonon_energy_meV": 32}, "ground_state": {"method": "r²SCAN", "program": "dft", "energy_above_hull_meV_per_atom": 0, "magnetic_order": "none"}, "notes_on_the_results": {"notes": ["With an eighth of the points on the mesh for the Fermi surface, λ comes out 1% lower. The full mesh's density of states is within 3% of the converged one. The phonons' own mesh wasn't refined. At q = (0.5, 0, 0.5) in the reciprocal axes of the cell that is given, where a distortion would double the primitive cell, the phonons are merely interpolated, so an instability there could be missed."]}, "run_times": {"this_property": ["r²SCAN single point, 2 runs (8 atoms): 6 s (75 k-points) and 13 s (600 k-points) on 4 vCPUs (AMD EPYC).", "r²SCAN relaxation (8 atoms, 245 k-points, 4 steps): 11 s on 4 vCPUs (AMD EPYC).", "r²SCAN DFPT electron–phonon coupling with its ground state, Boltzmann resistivity and Eliashberg equations (8 atoms, 128 k-points, 16-point q-mesh, 3,456-point fine k- and q-mesh): 49 min on 60 vCPUs (Intel Xeon).", "Together these used 49 vCPU-hours."]}}